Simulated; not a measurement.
{"formula": "EuAl2Si2O8", "space_group": "P-3c1", "property": "relaxed structure and formation energy", "method": {"name": "r²SCAN", "program": "dft", "known_error": "On oxides and halides in our tests, it missed measured formation enthalpies by 0.07 eV per atom and volumes by 1% on average. Its competing phases and elements may have used any of our builds. Put on one zero, their energies agreed within 0.13 meV per atom in nine of ten, but about one magnetic run in fifty ended in another state."}, "notes": ["A learned potential took the relaxation's first steps, and DFT finished it. No distortion of lower symmetry was looked for, except any that an order of spins or orbitals brings, so the crystal may be unstable against one.", "The hull is built from a list of measured and predicted phases of these elements, in the same method. Most of those were relaxed by a learned potential and then loosely by DFT, which in a few left the potential's cell as it was.", "A label such as O1 counts that element's sites, in the structure's order.", "Our list of phases has no other structure of this formula, so none was compared.", "r²SCAN can make the volume of a compound of divalent Eu 5% too small.", "r²SCAN can choose the wrong magnetic order, or give one to a crystal that really has none."], "caution": "Some of these results are doubtful; see the notes after them.", "values": {"formation_energy_eV_per_atom": -3.229, "energy_above_hull_meV_per_atom": 0, "cohesive_energy_eV_per_atom": 6.42, "band_gap_eV": 0.67, "gap_is_direct": false, "least_direct_gap_eV": 0.69, "density_g_per_cm3": 3.64, "volume_Å3_per_atom": 13.68, "magnetic_order": "ferromagnetic", "kind_of_order_is_decided_in_this_method": false, "net_moment_μB_per_formula_unit": 7.0, "dimensions_of_bonding": 3, "is_polar": false, "nearest_neighbours_Å": {"Si–O": 1.59, "Al–O": 1.7, "Eu–O": 2.6}, "neighbours": {"Eu": "6 O at 2.60 Å [EuO₆ octahedron; 6 more O at 3.45 Å]", "Al": "4 O (1 at 1.70 and 3 at 1.77 Å) [AlO₄ tetrahedron]", "Si": "4 O (1 at 1.59 and 3 at 1.64 Å) [SiO₄ tetrahedron]", "O1": "1 Si at 1.59 Å and 1 Al at 1.70 Å (Si–O–Al 180°)", "O2": "1 Si at 1.64 Å, 1 Al at 1.77 Å (Si–O–Al 124°) and 1 Eu at 2.60 Å"}, "shortest_distances_of_other_pairs_Å": {"Al–Si": 3.0, "Eu–Si": 3.67, "Eu–Al": 3.72}, "lowest_mixture_of_other_formulas": [{"formula": "Al2SiO5", "space_group": "P-1", "share_of_atoms": 0.615, "formation_energy_eV_per_atom": -3.207, "structure_is_from": "the Materials Project"}, {"formula": "EuSiO3", "space_group": "C2/c", "share_of_atoms": 0.385, "formation_energy_eV_per_atom": -3.201, "structure_is_by_analogy": true}], "energy_above_that_mixture_meV_per_atom": -24}, "structure": {"cell": {"a": 5.198, "c": 15.201}, "sites": [["Eu", "2b", 0, 0, 0], ["Al", "4d", "1/3", "2/3", 0.1444], ["Si", "4d", "1/3", "2/3", 0.3607], ["O", "4d", "1/3", "2/3", 0.2564], ["O", "12g", 0.0124, 0.4105, 0.3995]], "relaxed_in": "r²SCAN", "before_relaxation": {"source": "a guess, made by putting other elements into another crystal's structure, and relaxing or resizing it with learned potentials", "space_group": "P-3c1", "cell": {"a": 5.195, "c": 15.288}, "sites": [["Eu", "2b", 0, 0, 0], ["Al", "4d", "1/3", "2/3", 0.1455], ["Si", "4d", "1/3", "2/3", 0.3607], ["O", "4d", "1/3", "2/3", 0.257], ["O", "12g", 0.0115, 0.4113, 0.3989]]}}, "notes_on_the_results": {"notes": ["The lowest orders that were compared lie within 1 meV per magnetic atom of each other, so in this method the crystal would order only below about 10 K, if at all, unless other pairs of spins couple more strongly.", "Through its 6 O, Eu shares corners with 6 Al and 6 Si. Through its 4 O, Al shares corners with 3 Eu and 4 Si. Through its 4 O, Si shares corners with 3 Eu and 4 Al.", "The formation energy is relative to distorted bcc Eu (antiferromagnetic in r²SCAN), fcc Al, diamond Si and O₂ molecules.", "The relaxed crystal is itself among the listed phases, one built by analogy with a form of SrAl₂Si₂O₈.", "The magnetic order is undecided, since the lowest states are too close to rank with confidence.", "The gap depends on the order: in r²SCAN and on the same k-points, another state, with opposed spins and no net moment, has a gap that is 0.07 eV wider.", "The band gap is indirect, from M to Γ. Both edges of the gap belong to the majority spin. The least direct gap within one spin lies at Γ. r²SCAN puts europium's filled 4f states too high, so the real gap may be much wider than r²SCAN's."]}, "run_times": {"relaxation_and_ground_state": ["The learned potential PET-OMat, first guess at the structure, which DFT may not use (26 atoms): 8 s on 4 vCPUs (AMD EPYC).", "r²SCAN single point (26 atoms, 36 k-points, spin-polarised): 23 s on 4 vCPUs (Intel Xeon).", "r²SCAN single point, 11 runs (spin-polarised): from 10 s (26 atoms, 72 k-points, light settings) to 58 s (52 atoms, 98 k-points) on 16 vCPUs (Intel Xeon), summing to 4.5 min.", "r²SCAN relaxation (26 atoms, 72 k-points, spin-polarised, 6 steps): 26 s on 16 vCPUs (Intel Xeon).", "r²SCAN single point with band energies, 2 runs (26 atoms, 196 k-points, spin-polarised): 21 s (bands at 9 k-points) and 29 s (bands at 55 k-points) on 16 vCPUs (Intel Xeon).", "Together these used 95 vCPU-minutes."]}}